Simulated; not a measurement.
{"formula": "GaCrTaO6", "space_group": "P4_2nm", "property": "magnetocrystalline anisotropy and orbital moments", "method": {"name": "r²SCAN with spin–orbit coupling, in the projected form, by second variation, without the spins' canting", "program": "dft", "known_error": "Our tests hardly cover such a crystal, and so don't give its error. r²SCAN has no unique form for spins that can tilt. On 60 random magnets with small cells, in the DFT code but with older PAW data and coarser k-meshes, the spin–orbit part in its multicollinear form, which we trust less, differed from the projected form's by a median of 21%, and had the other sign for 6."}, "notes": ["These values belong to the calculated collinear order, which may well not be the real one, and another order would have others.", "With so heavy an element, second variation can be a third off a self-consistent result.", "The anisotropy is for 0 K, and includes the dipolar energy. We haven't tested the orbital moments against measurements.", "An element's sites are numbered as they come in the structure.", "The remaining notes are on the crystal's structure and ground state.", "r²SCAN+U can choose the wrong magnetic order, or give one to a crystal that really has none."], "caution": "Some of these results are doubtful; see the notes after them.", "structure": {"cell": {"a": 4.56, "c": 8.979}, "sites": [["Ga", "2a", 0, 0, 0], ["Cr", "2a", 0, 0, 0.3315], ["Ta", "2a", 0, 0, 0.6624], ["O", "4c", 0.1937, 0.1937, 0.1705], ["O", "4c", 0.1968, 0.1968, 0.4971], ["O", "4c", 0.2061, 0.2061, 0.8316]], "relaxed_in": "r²SCAN+U (U = 1 eV on Cr)", "starting_structure": "a calculated one from the Alexandria database"}, "values": {"anisotropy_constant_MJ_per_m3": 0.031, "anisotropy_energy_meV_per_magnetic_atom": 0.018, "easy_axis": "c", "direction_is_clear_of_the_known_error": false, "spin_magnetisation_T": 0.25, "orbital_moments_μB": {"spins along c": {"Cr": -0.028, "Ta": -0.003}, "spins along a": {"Cr": -0.033, "Ta": -0.002}}}, "ground_state": {"method": "r²SCAN+U", "program": "dft", "energy_above_hull_meV_per_atom": 58, "magnetic_order": "ferromagnetic", "kind_of_order_is_decided_in_this_method": false}, "notes_on_the_results": {"notes": ["These values may be far off, even in sign, since it is an insulator whose Cr has 2 of one spin's d orbitals, and none of the other's, over 80% full.", "Spin–orbit coupling is added to the collinear state by second variation. In r²SCAN the spin moments within atomic spheres are Cr 1.72, O3 −0.05 μB. This calculation leaves out the U, so its moments and gap differ from the ground state's. Without spin–orbit coupling, and on a rough k-mesh, the gap is about 0.3 eV.", "The easy axis comes out as c. Spins at right angles to it, along a, cost 0.0178 meV per magnetic atom more, so K = 0.0306 MJ/m³, to within about 0.0148 from the k-points and their smearing. K is less than semilocal functionals usually miss by in an insulator, so which direction is easier isn't settled.", "In meV per magnetic atom, the energy along a less that along c is made of +0.0158 from spin–orbit coupling in second variation and +0.0020 from the dipolar fields between the atoms (without a sample's shape). Half the change in each element's spin–orbit energy is Ga +0.0003, Cr +0.0387, Ta −0.0262, O +0.0044. That splits what two elements cause together equally between them, and would add up to the first part if second order were exact.", "Orbital moments are means over a site's atoms, projected on orthogonalised (Löwdin) atomic orbitals, in second variation, and positive where parallel to the atom's spin.", "The anisotropy field 2|K|/M would be 0.308 T and the hardness 0.79, but no field, magnetic hardness or energy product is given as a value, since K's sign isn't settled.", "The dipolar part is summed over the spin density of the run without spin–orbit coupling. It leaves out each atom's field on itself, taking an atom to be all the points that lie nearest to it.", "In its projected form, r²SCAN sees the spin density only along the direction that is being tested, so a tilt of the spins away from that direction has no exchange field. Symmetry lets the spins cant when they lie along some of these directions. The projected form leaves out the energy of that canting, which can exceed the whole anisotropy, and reverse its sign. Second variation in the multicollinear form, which includes canting but can also give an ion a false anisotropy, above all one of spin ½, would make the whole energy along a less that along c +0.043 meV per magnetic atom, in place of +0.018.", "The finest k-mesh has 576 points, with a smearing of 0.05 eV. The directions are compared by their free energies at that smearing. The PAW data and the cutoff, of 594 eV, are the defaults of the DFT code.", "The remaining notes are on the crystal's structure and ground state.", "The magnetic order is undecided, since the lowest states are too close to rank with confidence.", "The gap depends on the order: in r²SCAN+U and on the same k-points, another state, with opposed spins and no net moment, has a gap that is 0.32 eV wider.", "In our tests on oxides of tetravalent or pentavalent Cr, so narrow a gap in r²SCAN with a U was typically a quarter of HSE06's. So it may be several times too narrow, though the only one that we could set against measurement was too wide."]}, "run_times": {"this_property": ["r²SCAN single point (18 atoms, 72 k-points, spin-polarised): 24 s on 4 vCPUs (Intel Xeon).", "NumPy and SciPy, dipolar sum over the spin density: 10 s on 4 vCPUs (Intel Xeon).", "r²SCAN single point with force-theorem magnetic anisotropy, continued from the converged state, 2 runs (18 atoms, 72 k-points, 576-point k-mesh for the non-self-consistent bands, spin-polarised): 2.5 to 3.2 min each on 4 vCPUs (Intel Xeon).", "Together these used 25 vCPU-minutes."]}}